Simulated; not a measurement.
{"film": "amorphous Ga–Zn oxide (Ga:Zn = 2:1)", "defect": "a proton", "series": "Protons in whole cells of amorphous In–Ga–Zn oxides, from film to film", "method": "Plane-wave PAW DFT in our DFT code, at the one k-point (¼, ¼, ¼) and at the film's own fixed lattice. r²SCAN found the structures, with the middle of a smooth cutoff at 330 eV in the searches and then at 540 eV. HSE06, DD-PBE0 and HISS are single points at those structures, at 510 eV. DD-PBE0 has 1/ε∞ = 0.313 of exact exchange, by the film's calculated ε∞, and HISS is a double range-separated hybrid. An even number of electrons was relaxed without spin, and then tested for a lower magnetic state in r²SCAN, but not in the hybrids. \"HSE06, relaxed\" has each structure converged again in HSE06. The search alone was at the k-point (½, ½, ½). A site is named by the metals about its O in the perfect film. The proton was relaxed from three starts on every O, and from more on the lower ones, with no anneal of the film. The hydride was relaxed in holes throughout the cell, and again about the lowest. A minimum or a hop wasn't kept if its atoms that move over 0.5 Å are 20 or more, and form a chain across the cell, and so join their own images. A glass can relax for good when it's disturbed. So at low or limiting minima the defect was undone and the film relaxed, and any gain of over 0.05 eV was added back there, and at each minimum that is nearer to that film than to the first. That test can miss a gain, so a low site may still owe some of its depth to one. It can also find a gain that a form hadn't taken, which puts that form too high. At −1, H was also searched throughout the cell as a hydroxyl beside two electrons that metals trap, mostly by drawing two metals together as the O between them made way. That search was at (¼, ¼, ¼), and passed over any form whose undoing left the glass itself lower. Each such form has its own correction for images. It had no hops, so how fast it arises is unknown. The table's energies are r²SCAN single points at 540 eV on the search's structures. An O's lowest minimum may also be one that the search for hops came upon, and the low sites were searched hardest. The cell's lowest were relaxed again at 540 eV. A linear fit of ours, of the hybrids' energies to interatomic distances, then picked any further minima of charge +1 that a hybrid might put under the lowest, and up to three of those were converged too. One was passed over if it lay in another relaxed film, or if its own or a neighbour's undoing showed a gain in r²SCAN, or by that fit one of over half its depth in a hybrid. No value is the fit's. A formation energy has the Fermi level at the same method's conduction edge, with the atoms at rest, counts O from ½O₂ and H from ½H₂, and has Kumagai and Oba's correction for a charge's images, as the mean over the cell's converged structures at that charge. The level is the Fermi level at which the lowest forms that were found at the two charges tie, wherever they lie in the cell. It's counted from that edge, so one in the gap is negative. Lengths, charges and harmonic wavenumbers are r²SCAN's. In, Ga and Zn count as bonded to O within 2.65, 2.35 and 2.5 Å, and to H within 2.45, 2.2 and 2.25. A bond to O is broken or made if it passes that by 0.15 Å on both sides.", "film's_making": "The film is modelled by 8 cubic, periodic and stoichiometric cells of 168 atoms, with no surface and no hydrogen of their own. A learned potential cooled each from a melt, at 10 K/ps from 1,900 to 700 K, at no pressure. r²SCAN relaxed the cells to zero pressure, though a cube keeps a shear stress of about 1 GPa, and aged them: it put a vacancy (neutral, and +2) or a proton at each O, or a hydride beside each metal atom, relaxed, undid that and relaxed again, and kept any form that was over 0.04 eV lower with no O–O or metal–metal bond. A wider search can still find lower ones. A sputtered or ALD film isn't made so, and its structure may differ.", "known_errors": "In six cells of different compositions, r²SCAN's search for the proton went on with more starts at every O and about 70% more hops, which lowered the lowest site in one, by 0.06 eV. An anneal by a learned potential, of 32 ps at up to 900 K, then led to a deeper site in two, by 0.12 and 0.18 eV (9 and 15% of the long-range barrier), or in all six, by up to 0.5, if changes that span the cell count. None of those cells was of lowered density. Some of a site's depth in a hybrid may be a gain of the film's that r²SCAN lacks. The remaining tests were of defects at single sites in such films. Forms in five compositions were relaxed again in cells eight times as large, in r²SCAN at the lower cutoff and with no new search. Some bare vacancies then gave their electrons to the band, and fell by 0.4 to 1.5 eV (30% of r²SCAN's gap or more), so the small cell can hold forms that a film wouldn't. They were all three neutral ones whose filled level lay within 0.3 eV of the conduction edge, three of 13 from there to 0.7, and seven of nine at +1 within 0.6, but none of 13 deeper forms. With electrons kept at the defect, 39 levels moved by 0.05 eV (root mean square; 4% of that gap), and 81 formation energies by 0.06, but 20 others, in which more than five atoms move over 0.5 Å, by 0.18 (15%). At the same structures, 16 r²SCAN levels differed in VASP by 0.04 eV, and 40 formation energies by 0.07 (root mean squares; 3 and 5% of the gap). From each method's conduction edge, 29 levels lay on average 0.57 eV higher in r²SCAN than in the RPA with G₀W₀'s edge, and 0.40 higher in HSE06 (19 and 14% of G₀W₀'s gap). DD-PBE0's and HISS's differed from the RPA's by 2 and 5% of it (root mean squares), though their gaps are 17% wider. Those tests were made before the hydroxyl was searched at −1. With about twice the starts its energy stayed within 0.05 eV at 17 of 24 sites, fell at six, by up to 0.3 eV (about 25% of r²SCAN's gap), and rose at one, by 0.4. A site then also starts from the whole cell's other minima, which lowered about one in eight, by a median of 0.3 eV and up to 1.2. Others may be missed by as much. In cells eight times as large, 20 forms with two electrons trapped beside one H were relaxed again too. Five of the nine whose filled level lay over r²SCAN's conduction edge or within 0.3 eV of it gave them to the band, but none of 11 deeper ones. With their electrons kept, their levels moved by 0.05 eV (root mean square; 3% of r²SCAN's gap). With the hydroxyl, 13 r²SCAN levels differed in VASP by 0.02 eV (2% of the gap), and 11 lay on average 0.57 eV over the RPA's, HSE06's 0.36 over, DD-PBE0's 0.04 under and HISS's 0.06 over (19, 12, 1 and 2% of G₀W₀'s gap). The correction for images puts its whole charge at the H, which by a model of two point charges lowers its level by about 0.02 eV.", "lab_check": "We found no measured thermodynamic level or formation energy of this defect in an amorphous film, so those and their trends with composition are unchecked. r²SCAN and HSE06 make H a shallow donor in crystalline ZnO, In₂O₃ and β-Ga₂O₃, as H or muonium is observed to be, while DD-PBE0 and HISS put its (+1/−1) level 0.3 eV under β-Ga₂O₃'s conduction edge. In dense amorphous InGaZnO₄ each method makes the lowest H⁺ stabler than the lowest H⁻ up to the conduction edge, in all eight cells, and in HSE06 no neutral atom was stable at any of 58 sites, as measured carriers and muons imply. A hydroxyl beside two trapped electrons, which was searched after that check, is stabler than the cell's lowest H⁺ at the edge in one of them in DD-PBE0 and HISS, and in none in r²SCAN or HSE06. With no bar set, H⁻'s filled level there (at the 50 or so sites where it stood out from the valence band) was on average 27% shallower in HSE06 than a measured state that grows with H but may be OH's, and 3 to 6% deeper in HISS and DD-PBE0. Five of hydrogen's harmonic wavenumbers in crystalline ZnO and In₂O₃ were 5.3% from measured ones in r²SCAN (root mean square, with the stretches' anharmonicity taken out), which just misses our bar of 5%. HSE06's gap of amorphous InGaZnO₄ is 21% under measured ones, and DD-PBE0's and HISS's are 8 to 9% over.", "cell": {"name": "cell 3", "atoms": "Ga48 Zn24 O96", "side_Å": 12.69, "film's_density_g/cm³": 5.08, "defects_per_cm³": "5e+20"}, "table_in_r²SCAN": {"columns": "the O and its metals; and at its lowest minimum, H's distances to that O and to the next in Å, the furthest move of an atom of the film in Å, and the energy. Energies are in eV, over the table's lowest.", "rows": ["72 Ga2Zn 1.047 1.48 1.1 1.04", "73 Ga3 0.997 1.82 0.5 2.08", "74 Ga2Zn 1.012 1.61 0.6 1.25", "75 Ga3 0.989 1.68 1.0 1.48", "76 Ga2Zn 0.978 2.00 0.9 1.20", "77 Ga2Zn 0.988 1.93 0.3 1.03", "78 Ga3Zn 0.990 1.90 0.8 1.40", "79 Ga2Zn 0.978 1.92 1.4 0.64", "80 Ga2Zn 0.972 2.36 0.2 1.51", "81 GaZn2 1.019 1.61 0.3 0.51", "82 Ga3 0.991 1.81 0.6 1.67", "83 Ga3Zn 1.006 1.73 0.5 1.44", "84 Zn3 0.972 2.17 0.3 0.28", "86 Ga3 1.015 1.67 0.8 1.02", "87 Ga2Zn 0.977 2.26 0.8 1.65", "88 Ga3 0.994 1.68 1.1 0.81", "89 Ga2Zn2 0.996 1.95 1.4 1.72", "90 Ga3 0.985 1.87 1.2 0.96", "91 Ga2Zn 0.973 2.81 0.2 1.73", "92 Ga2Zn 1.031 1.53 1.1 1.35", "93 Ga2Zn2 0.981 1.76 1.1 0.84", "94 Ga2Zn2 0.983 1.96 1.5 0.96", "95 Ga2Zn 0.998 1.69 1.3 0.87", "96 Ga2 1.000 1.73 0.3 0.45", "97 Ga2Zn 0.978 2.26 0.3 0.83", "98 Ga3Zn 0.975 2.02 1.4 0.99", "99 Ga2Zn 0.967 2.73 0.7 0.86", "100 Ga2Zn 0.989 2.10 0.6 1.03", "101 Ga3 0.979 2.15 0.6 1.54", "102 Ga2Zn2 1.009 1.71 0.6 0.94", "103 Ga2Zn 1.021 1.58 0.5 1.04", "105 GaZn2 0.973 2.11 0.6 0.33", "106 Ga3 0.990 2.00 0.2 1.87", "107 Ga2Zn 1.007 1.61 0.6 1.04", "108 Ga3 1.013 1.48 0.4 0.94", "109 Ga2Zn 0.977 1.91 0.6 0.95", "110 Ga3 1.019 1.70 0.3 2.21", "111 Ga2Zn2 0.974 2.13 0.7 0.44", "112 Ga3Zn 0.986 1.94 0.5 1.54", "113 GaZn3 0.976 1.87 1.2 0.68", "114 Ga2Zn 0.976 1.99 0.3 1.07", "115 Ga3 0.996 1.62 0.2 1.55", "116 Ga2 1.001 1.64 0.2 0.85", "117 Ga2Zn 1.024 1.57 0.3 1.08", "118 Ga2Zn2 0.997 1.66 0.9 0.40", "119 Ga2Zn 1.043 1.52 0.2 0.93", "120 Ga2Zn 0.982 2.02 0.5 0.69", "121 Ga3 1.022 1.50 1.1 0.68", "122 GaZn2 1.016 1.50 1.7 0.55", "123 Ga2Zn 1.016 1.62 0.7 1.19", "124 GaZn2 1.022 1.56 1.6 0.86", "125 Ga2Zn 1.031 1.58 0.5 0.99", "126 Ga3 1.000 1.67 0.6 0.68", "127 Ga3 0.973 2.28 0.7 1.24", "128 GaZn3 0.991 1.86 1.4 1.05", "129 GaZn3 0.971 2.57 1.3 1.38", "130 GaZn3 0.983 1.86 0.8 1.20", "131 Ga2Zn2 0.989 1.91 1.3 1.21", "132 Ga2Zn 0.977 1.96 1.0 1.17", "133 Ga2Zn 1.011 1.54 1.3 0.66", "134 Ga2Zn 1.018 1.53 1.5 1.00", "135 Ga2Zn 0.977 2.53 0.2 1.92", "136 GaZn2 0.974 2.04 1.0 0.59", "137 GaZn2 1.000 1.57 1.0 0.02", "138 Ga2Zn 0.984 1.64 0.7 1.01", "139 Ga2Zn 0.979 2.15 0.8 0.87", "140 Ga2Zn 1.020 1.53 0.4 1.06", "141 GaZn3 0.968 2.85 1.8 1.03", "142 Ga2Zn 0.974 2.39 0.4 1.40", "143 Ga2Zn2 0.986 1.72 0.7 1.24", "144 Ga2Zn2 0.999 1.78 0.5 1.13", "145 Ga2Zn 0.990 1.66 1.3 0.66", "146 Ga3 0.983 1.82 0.5 0.69", "147 Ga2Zn 0.995 1.78 0.5 0.79", "148 GaZn3 0.977 1.97 0.7 1.05", "149 Ga2Zn 1.032 1.50 1.1 0.53", "150 GaZn2 0.980 2.02 1.4 0.63", "151 Ga2Zn 0.976 2.23 0.3 1.38", "152 Ga2Zn 1.049 1.43 0.8 1.12", "153 Ga2Zn 1.012 1.67 0.4 1.42", "154 Ga3 0.987 2.07 0.3 1.92", "155 Ga2Zn 0.990 1.62 1.4 0.00", "156 Ga2Zn 0.994 1.88 0.3 1.05", "157 Ga2Zn 0.973 1.94 0.8 0.15", "158 Ga3 1.050 1.41 0.7 1.40", "159 Ga2Zn 0.982 1.73 1.0 0.15", "160 Ga2Zn 0.991 2.10 0.3 1.57", "161 Ga3Zn 0.989 1.73 0.5 1.17", "162 Ga2Zn 0.969 2.65 0.7 1.01", "163 Ga3 0.985 1.92 0.4 1.30", "164 Ga2Zn2 0.975 2.07 0.8 0.92", "165 Ga2Zn 0.977 2.42 0.6 1.72", "166 Ga2Zn 1.005 1.59 0.7 0.57", "167 Ga3 0.986 1.90 1.0 1.43"], "mean_eV": 1.05, "standard_deviation_eV": 0.45, "mean_by_metals_eV": {"GaZn2": "0.50 at 7 sites", "Ga2Zn2": "0.98 at 10 sites", "Ga2Zn": "1.03 at 44 sites", "GaZn3": "1.07 at 6 sites", "Ga3Zn": "1.31 at 5 sites", "Ga3": "1.34 at 19 sites"}}, "O_on_which_no_minimum_was_kept": {"Ga3": 2}, "cell's_gap_eV": {"r²SCAN": 1.63, "HSE06": 2.83, "DD-PBE0": 4.18, "HISS": 3.8, "HSE06, relaxed": 2.89}, "lowest_at_charge_+1": [{"site": "O 155 (Ga2Zn)", "its_metals_in_the_perfect_film_(and_how_many_O_each_has)": "Ga at 1.80 Å (4 O), Zn at 1.91 Å (4 O), Ga at 1.99 Å (5 O)", "hydrogen_is": "a hydroxyl", "hydrogen": [{"nearest_O_Å": 0.989, "next_O_Å": 1.62, "between_those_O_Å": 2.6, "nearest_O's_metals": "Ga at 1.88 Å (5 O), Zn at 1.90 Å (4 O)", "Bader_charge_e": 0.64}], "H's_wavenumbers_cm⁻¹": [3178, 1200, 906], "film's_change": {"furthest_move": "O by 1.38 Å", "move_over_0.5_Å": "6 O, 3 Zn and 1 Ga", "bonds_broken": "1 Ga–O and 4 Zn–O", "bonds_made": "2 Ga–O and 4 Zn–O"}, "atoms_within_3.5_Å_xyz": "H 0.00 0.00 0.00; O 0.21 -0.88 -0.40; O -0.42 1.48 0.50; Ga 0.40 -0.78 -2.27; O 0.21 1.11 -2.28; Zn 0.86 -2.29 0.69; Zn 1.03 2.27 -0.83; O 2.46 0.93 -0.31; Ga -2.14 1.26 1.00; Ga 0.48 2.27 1.89; O -2.84 -0.46 0.84; Ga 2.77 0.22 1.34; O 1.69 1.06 2.58; O 2.51 -1.57 1.72", "formation_energy_eV": {"r²SCAN": -0.77, "HSE06": -0.61, "DD-PBE0": -0.16, "HISS": -0.46, "HSE06, relaxed": -0.59}, "notes": ["This site came from another search of the cell, and was added once this one had ended. No hop from it or form at −1 about it was tried here, so the long-range barrier and D hold only once it's in equilibrium with the other sites. The lowest way out of it that a search at a single site found was 0.85 eV high in r²SCAN."]}, {"site": "O 137 (GaZn2)", "its_metals_in_the_perfect_film_(and_how_many_O_each_has)": "Ga at 1.86 Å (4 O), Zn at 1.98 Å (4 O), Zn at 2.00 Å (5 O)", "hydrogen_is": "a hydroxyl", "hydrogen": [{"nearest_O_Å": 1.0, "next_O_Å": 1.57, "between_those_O_Å": 2.56, "nearest_O's_metals": "Ga at 1.89 Å (4 O), Zn at 2.10 Å (4 O)", "Bader_charge_e": 0.62}], "H's_wavenumbers_cm⁻¹": [2987, 1253, 966], "film's_change": {"furthest_move": "Zn by 1.04 Å", "move_over_0.5_Å": "1 Zn and 1 O", "bonds_broken": "2 Zn–O", "bonds_made": "2 Zn–O"}, "atoms_within_3.5_Å_xyz": "H 0.00 0.00 0.00; O -0.82 0.55 -0.12; O 1.37 -0.78 -0.07; Ga -1.40 0.31 -1.90; Zn 0.12 2.40 0.22; Zn 0.36 -2.10 -1.21; Ga 2.11 -0.62 1.65; Ga 2.56 0.56 -0.89; O -0.18 -0.80 -2.68; O 1.54 2.13 -1.12; O -0.04 2.34 2.19; O -1.08 -3.03 -0.17; Zn -2.70 -1.76 -0.02; O 1.04 -0.15 3.10; O 3.03 0.87 0.99; Zn -1.85 1.46 2.41; O -2.84 -0.89 -1.81", "formation_energy_eV": {"r²SCAN": -0.76, "HSE06": -0.5, "DD-PBE0": 0.03, "HISS": -0.13, "HSE06, relaxed": -0.48}}, {"site": "O 137 (GaZn2)", "its_metals_in_the_perfect_film_(and_how_many_O_each_has)": "Ga at 1.86 Å (4 O), Zn at 1.98 Å (4 O), Zn at 2.00 Å (5 O)", "hydrogen_is": "a hydroxyl", "hydrogen": [{"nearest_O_Å": 0.989, "next_O_Å": 1.67, "between_those_O_Å": 2.63, "nearest_O's_metals": "Ga at 1.90 Å (4 O), Zn at 2.12 Å (5 O)", "Bader_charge_e": 0.61}], "H's_wavenumbers_cm⁻¹": [3209, 1049, 997], "film's_change": {"furthest_move": "Zn by 1.01 Å", "move_over_0.5_Å": "1 Zn", "bonds_broken": "1 Zn–O", "bonds_made": "1 Zn–O"}, "atoms_within_3.5_Å_xyz": "H 0.00 0.00 0.00; O -0.95 0.20 -0.17; O 1.58 -0.50 -0.15; Zn 0.62 -1.86 -1.31; Ga -1.21 0.45 -2.04; Zn -2.33 -1.41 -0.11; Ga 2.36 -0.37 1.55; O 0.06 -0.60 -2.80; Zn 0.57 2.88 0.20; O -0.77 -2.87 -0.31; Ga 2.79 0.80 -0.97; O 1.77 2.39 -1.20; Zn -1.58 1.68 2.28; O 1.30 0.08 3.01; O 0.24 2.55 2.07; O -2.70 -0.68 -2.03", "formation_energy_eV": {"r²SCAN": -0.69, "HSE06": -0.43, "DD-PBE0": 0.11, "HISS": -0.04, "HSE06, relaxed": -0.41}}, {"site": "O 157 (Ga2Zn)", "its_metals_in_the_perfect_film_(and_how_many_O_each_has)": "Ga at 1.85 Å (5 O), Zn at 1.93 Å (4 O), Ga at 1.98 Å (5 O)", "hydrogen_is": "a hydroxyl", "hydrogen": [{"nearest_O_Å": 0.973, "next_O_Å": 1.94, "between_those_O_Å": 2.82, "nearest_O's_metals": "Ga at 1.89 Å (5 O), Zn at 2.09 Å (5 O)", "Bader_charge_e": 0.61}], "H's_wavenumbers_cm⁻¹": [3575, 904, 764], "film's_change": {"furthest_move": "Zn by 0.82 Å", "move_over_0.5_Å": "1 Zn", "bonds_made": "1 Zn–O"}, "atoms_within_3.5_Å_xyz": "H 0.00 0.00 0.00; O 0.62 0.56 0.50; O -1.55 -0.17 -1.15; Zn 0.93 2.13 -0.85; Ga 2.06 -0.27 1.39; O 1.72 -1.92 0.35; Ga -2.43 -1.17 0.15; O -1.33 -2.26 1.15; Ga -0.99 -0.81 -2.82; Ga 0.33 1.88 2.47; O 2.31 1.15 -1.80; Ga 0.38 -2.92 1.13; Zn -2.38 1.59 -1.46; O 0.13 3.04 1.02; O -0.70 2.51 -1.99; O -0.42 0.44 3.33", "formation_energy_eV": {"r²SCAN": -0.62, "HSE06": -0.36, "DD-PBE0": 0.16, "HISS": -0.05, "HSE06, relaxed": -0.34}}], "lowest_H⁻_at_charge_−1,_from_156_starts": [{"hydrogen_is": "H on metal", "hydrogen": [{"nearest_O_Å": 2.447, "its_metals": "Ga at 1.52 Å (3 O)", "Bader_charge_e": -0.36}], "H's_wavenumbers_cm⁻¹": [2111, 585, 530], "film's_change": {"furthest_move": "O by 1.41 Å", "move_over_0.5_Å": "7 O, 3 Ga and 1 Zn", "bonds_broken": "2 Ga–O and 2 Zn–O", "bonds_made": "3 Ga–O and 3 Zn–O"}, "atoms_within_3.5_Å_xyz": "H 0.00 0.00 0.00; Ga 1.32 -0.09 -0.76; O -1.47 0.38 1.92; Ga -2.52 -0.16 0.55; O -2.11 -1.81 -0.04; O -2.43 1.33 -0.49; O 1.08 2.30 1.36; O 1.54 1.14 -2.17; Ga -0.63 2.04 1.96; Zn -0.77 -2.48 1.30; O 1.63 -1.59 -1.85; O 2.91 -0.43 0.16; O 0.67 -1.92 2.39; O -1.15 -1.68 -2.57; Zn 2.38 -1.48 1.74; Ga 0.25 -2.78 -1.99", "formation_energy_eV": {"r²SCAN": 0.37, "HSE06": 0.29, "DD-PBE0": -0.17, "HISS": 0.15, "HSE06, relaxed": 0.25}}, {"hydrogen_is": "H on metal", "hydrogen": [{"nearest_O_Å": 2.451, "its_metals": "Zn at 1.64 Å (3 O), Zn at 1.68 Å (3 O)", "Bader_charge_e": -0.42}], "H's_wavenumbers_cm⁻¹": [1716, 914, 612], "film's_change": {"furthest_move": "Zn by 0.95 Å", "move_over_0.5_Å": "1 Zn", "bonds_broken": "1 Zn–O", "bonds_made": "1 Ga–O"}, "atoms_within_3.5_Å_xyz": "H 0.00 0.00 0.00; Zn -1.47 -0.52 -0.50; Zn 1.31 0.68 -0.80; O 0.85 2.30 0.11; O -0.67 -1.39 -2.18; O 0.92 -2.54 0.11; O -2.22 -1.24 1.22; O 2.95 -0.32 -0.78; Ga 2.58 -1.75 0.28; O 1.18 1.00 -2.72; O -1.63 2.42 -1.62; O -3.24 0.32 -0.92; O 0.24 -1.13 3.18; Ga 0.43 -2.86 -1.79; Ga -0.05 -0.18 -3.43; Ga -0.42 3.38 -0.59", "formation_energy_eV": {"r²SCAN": 0.4, "HSE06": 0.22, "DD-PBE0": -0.35, "HISS": -0.21, "HSE06, relaxed": 0.19}}], "level_(+1/−1)_with_H⁻_alone_at_−1,_from_the_conduction_edge_eV": {"r²SCAN": 0.57, "HSE06": 0.41, "DD-PBE0": -0.1, "HISS": 0.13, "HSE06, relaxed": 0.39}, "methods_agree_on_its_sign": false, "lowest_hydroxyls_beside_two_trapped_electrons_at_charge_−1,_from_363_starts": [{"hydrogen_is": "a hydroxyl", "hydrogen": [{"nearest_O_Å": 0.997, "next_O_Å": 1.71, "between_those_O_Å": 2.67, "nearest_O's_metals": "Ga at 1.85 Å (4 O), Ga at 1.90 Å (4 O)", "Bader_charge_e": 0.64}], "trapped_electrons": {"of_the_highest_filled_level": "Ga with 3 O has 26% (and gains 0.78 e), Zn with 3 O has 23% (and gains 0.42 e)", "closest_of_those_metals": "Ga–Zn at 2.37 Å, against 3.31 in the perfect film"}, "H's_wavenumbers_cm⁻¹": [3090, 1211, 849], "film's_change": {"furthest_move": "O by 2.00 Å", "move_over_0.5_Å": "5 O, 2 Zn and 1 Ga", "bonds_broken": "3 Ga–O and 2 Zn–O", "bonds_made": "3 Ga–O and 1 Zn–O"}, "atoms_within_3.5_Å_xyz": "H 0.00 0.00 0.00; O -0.82 0.49 0.28; O 1.45 -0.44 -0.79; Ga -1.76 -0.38 1.61; Ga -1.71 1.23 -1.23; O -0.28 0.95 -2.33; O -0.10 -2.61 -0.34; Ga 1.58 1.30 -1.68; Ga 1.19 -2.09 -1.54; O -0.58 -1.52 2.39; O 2.45 1.65 -0.01; Ga 2.95 -0.23 0.32; O 0.96 1.03 2.75; Zn 0.66 -2.84 1.48; O -3.12 -1.14 0.66; O 2.54 -2.11 0.93; O -1.72 2.94 -0.67", "formation_energy_eV": {"r²SCAN": 0.15, "HSE06": -0.08, "DD-PBE0": -0.62, "HISS": -0.41, "HSE06, relaxed": -0.11}, "notes": ["The film doesn't go back once this form is undone, but in r²SCAN stays 1.14 eV over where it began, which could hide a gain of its own."]}, {"hydrogen_is": "a hydroxyl", "hydrogen": [{"nearest_O_Å": 0.965, "next_O_Å": 2.18, "between_those_O_Å": 2.62, "nearest_O's_metals": "Ga at 1.92 Å (5 O), Ga at 2.08 Å (5 O)", "Bader_charge_e": 0.57}], "trapped_electrons": {"in_a_bond_whose_level_is_mixed_with_r²SCAN's_highest_valence_state,_or_lies_under_it": "Ga with 3 O (and gains 0.57 e), Ga with 3 O (and gains 0.62 e)", "closest_of_those_metals": "Ga–Ga at 2.47 Å, against 3.19 in the perfect film"}, "H's_wavenumbers_cm⁻¹": [3743, 920, 710], "film's_change": {"furthest_move": "O by 2.92 Å", "move_over_0.5_Å": "5 O, 5 Zn and 2 Ga", "bonds_broken": "3 Ga–O and 7 Zn–O", "bonds_made": "3 Ga–O and 6 Zn–O"}, "atoms_within_3.5_Å_xyz": "H 0.00 0.00 0.00; O 0.15 -0.95 -0.04; O 1.98 0.91 -0.04; Ga 2.01 -1.04 0.39; O -1.43 0.01 -1.99; Ga -0.33 -1.47 -1.99; Ga 1.06 2.32 -0.74; O -0.73 2.55 -0.20; Ga -2.83 0.06 -0.66; Ga -2.45 -1.05 1.51; O 1.03 1.50 2.59; O 1.29 -1.22 -2.79; O -1.34 -0.76 2.98; Ga -0.56 0.91 3.19; O -0.99 -3.04 -1.23", "formation_energy_eV": {"r²SCAN": 0.25, "HSE06": 0.02, "DD-PBE0": -0.52, "HISS": -0.28, "HSE06, relaxed": -0.01}, "notes": ["The film doesn't go back once this form is undone, but in r²SCAN stays 3.43 eV over where it began, which could hide a gain of its own."]}, {"hydrogen_is": "a hydroxyl", "hydrogen": [{"nearest_O_Å": 0.975, "next_O_Å": 2.0, "between_those_O_Å": 2.83, "nearest_O's_metals": "Ga at 2.04 Å (5 O), Zn at 2.08 Å (4 O), Ga at 2.10 Å (4 O)", "Bader_charge_e": 0.61}], "trapped_electrons": {"of_the_highest_filled_level": "Ga with 2 O has 24% (and gains 0.85 e), Ga with 4 O has 12% (and gains 0.34 e)", "closest_of_those_metals": "Ga–Ga at 2.50 Å, against 3.38 in the perfect film"}, "H's_wavenumbers_cm⁻¹": [3546, 946, 706], "film's_change": {"furthest_move": "O by 1.22 Å", "move_over_0.5_Å": "1 O and 1 Ga", "bonds_broken": "2 Ga–O", "bonds_made": "2 Ga–O"}, "atoms_within_3.5_Å_xyz": "H 0.00 0.00 0.00; O -0.84 -0.48 0.11; O 0.77 1.71 -0.68; Zn -1.99 0.86 1.22; O 2.21 -1.03 -0.88; Ga -1.68 -0.99 -1.75; O -0.41 1.27 2.27; Ga 0.80 -0.07 2.57; O 0.03 -0.80 -2.58; Ga 2.24 0.77 -1.36; Ga -1.14 -2.26 1.06; Ga -0.86 2.18 -1.49; O 0.00 -1.73 2.44; O -2.23 0.84 -1.87; O -1.72 2.64 0.28; O 2.45 0.50 2.07; O -2.01 -2.47 -0.65", "formation_energy_eV": {"r²SCAN": 0.5, "HSE06": 0.29, "DD-PBE0": -0.22, "HISS": 0.05, "HSE06, relaxed": 0.27}}], "that_level_with_the_lower_of_H⁻_and_a_hydroxyl_beside_two_trapped_electrons_eV": {"r²SCAN": 0.46, "HSE06": 0.27, "DD-PBE0": -0.23, "HISS": 0.03, "HSE06, relaxed": 0.24}, "methods_agree_on_that_one's_sign": false, "notes": ["The defect was undone at 25 minima of charge +1, and the film gained under 0.05 eV at each, in r²SCAN."], "run_times": ["rough r²SCAN relaxations of a search, in our DFT code, 171 runs (168 to 169 atoms): 66 to 1,916 s each on 4 vCPUs (AMD EPYC, Intel Xeon).", "r²SCAN single points at the search's sites, with the search for lower states, in our DFT code, 5 runs (169 atoms): 18 to 104 s each on one H100.", "rough r²SCAN relaxations of a search, in our DFT code (169 atoms): 42 s on 8 vCPUs (Intel Xeon).", "r²SCAN relaxation and single point, in our DFT code, 13 runs (168 to 169 atoms): 144 to 594 s each on 8 vCPUs (AMD EPYC, Intel Xeon).", "single points in HSE06, DD-PBE0, HISS, with the search for lower states, in our DFT code, 25 runs (168 to 169 atoms): 39 to 68 s each on one H100.", "HSE06 relaxation and single point, in our DFT code, 9 runs (168 to 169 atoms): 20 to 38 s each on one H100.", "single points in r²SCAN, HSE06, DD-PBE0, HISS, with the search for lower states, in our DFT code (168 atoms): 125 s on one H100.", "single points in HSE06, with the search for lower states, in our DFT code (168 atoms): 35 s on one H100.", "the whole cell's rough r²SCAN force constants, by finite differences, in our DFT code, 19 runs (169 atoms): 122 to 209 s each on one H100.", "r²SCAN saddle search and single point, in our DFT code, 13 runs (169 atoms): 191 to 680 s each on 8 vCPUs (AMD EPYC, Intel Xeon).", "HSE06 saddle search and single point, in our DFT code, 12 runs (169 atoms): 27 to 42 s each on one H100.", "the molecule H₂ in each method, in our DFT code (2 atoms): 56 s on one H200.", "r²SCAN relaxation and single point, in our DFT code, 3 runs (168 to 169 atoms): 16 to 24 s each on one H100.", "r²SCAN force constants by finite differences, in our DFT code, 10 runs (169 atoms): 232 to 1,027 s each on 8 vCPUs (AMD EPYC, Intel Xeon).", "r²SCAN force constants by finite differences, in our DFT code (169 atoms): 17 s on one H100.", "HSE06 relaxation and single point, in our DFT code, 3 runs (169 atoms): 365 to 1,590 s each on 16 vCPUs (AMD EPYC, Intel Xeon).", "single points in HSE06, DD-PBE0, HISS, with the search for lower states, in our DFT code, 2 runs (169 atoms): 631 to 713 s each on 16 vCPUs (AMD EPYC)."]}